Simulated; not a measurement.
{"formula": "YPt3P", "space_group": "P4mm", "property": "orbital make-up of the electronic states", "method": {"name": "r²SCAN, with Löwdin's projections of the states", "program": "our DFT code", "known_error": "In our tests on 61 crystals, our DFT code and VASP agreed within 0.05 eV on a centre and 1 point on a share nine times in ten, but another choice of orbitals often changes a share by 10 to 60% of itself, and typically moves a centre by 0.1 eV, or by 0.3 for an early metal's d and 0.7 for a metal's p."}, "notes": ["Our DFT code projects the states on free atoms' orbitals, made orthogonal by Löwdin's method, and our own script averages over energy, so counts and shares are approximate.", "A shell's centre is the mean energy of the middle 80% of its filled states, over all its element's atoms, and its marks are the means around their 10% and 90% points. Its count includes its share of the bonds, so a formally empty shell has one too.", "Energies are from the Fermi level, and states are counted down to −12 eV, or −17 for Y 4d and P 3p. A shell may have gaps between its marks, so its centre is a mean and needn't be a level. Weight in a distant band can pull a mark far out, and the centre too.", "Densities of states are of both spins, and are converged to about 5%, except beside narrow peaks and in dips. Those at the Fermi level are averaged over about 0.1 eV, so beside a steep edge they take in its tail.", "The rest of the states lies in shells that aren't named, such as most elements' outer s, or in no orbital, as between the atoms. Most metals' empty p shells aren't projected on, so their neighbours' counts and shares take in part of that weight.", "The d shell of Y is wide enough to take in part of the neighbours' states, so its weight in the filled states and at the Fermi level can be too high.", "These states are calculated without spin–orbit coupling, which would split Pt 5d."], "structure": {"cell": {"a": 3.977, "c": 5.485}, "sites": [["Y", "1a", 0, 0, 0], ["Pt", "1b", 0.5, 0.5, 0.1596], ["Pt", "2c", 0.5, 0, 0.5193], ["P", "1b", 0.5, 0.5, 0.7526]], "relaxed_in": "r²SCAN", "starting_structure": "a calculated one, made by putting other elements into a structure from the Materials Project or the Crystallography Open Database and relaxing it with the learned potential PET-OMat"}, "values": {"filled_shells": {"Y 4d": {"electrons_per_atom": 2.0, "centre_eV": -3.42, "lower_mark_eV": -7.8, "upper_mark_eV": -0.5}, "Pt 5d": {"electrons_per_atom": 8.9, "centre_eV": -3.98, "lower_mark_eV": -6.4, "upper_mark_eV": -2.0}, "P 3p": {"electrons_per_atom": 3.5, "centre_eV": -5.91, "lower_mark_eV": -8.1, "upper_mark_eV": -1.3}}, "states_at_the_fermi_level_per_eV_per_atom": 0.4, "mean_states_per_eV_per_atom_in_ranges_from_the_fermi_level": {"−1.5 to 0 eV": 0.37, "−0.3 to 0 eV": 0.4, "0 to 0.3 eV": 0.52, "0 to 1.5 eV": 0.41}, "shares_at_the_fermi_level_percent": {"Pt 5d": 43, "P 3p": 19, "Y 4d": 17, "the rest": 22}, "states_at_the_fermi_level_per_eV_per_atom_of_its_element": {"Y 4d": 0.33, "Pt 5d": 0.28, "P 3p": 0.37}}, "ground_state": {"method": "r²SCAN", "program": "our DFT code", "energy_above_hull_meV_per_atom": 0, "magnetic_order": "none"}, "notes_on_the_results": {"notes": ["Within 1.5 eV of the Fermi level the density of states, per eV and atom and averaged over about 0.1 eV, is highest (0.61) at +0.25 eV. It stays above half of that from −0.78 to +0.53 eV. Within 1.5 eV of the Fermi level it is lowest (0.24) at −1.20 eV.", "The remaining notes are on the crystal's structure and ground state.", "An estimate puts this formula's other structure higher. It rests on a stored DFT result in VASP's r²SCAN, shifted by a fit to the scale of our DFT code's r²SCAN. Only the shift depends on a structure that a learned potential relaxed."]}, "run_times": {"this_property": ["Our DFT code, r²SCAN single point with density of states (5 atoms, 567 k-points, 3,468-point k-mesh for the density of states): 37 s on 4 vCPUs (AMD EPYC)."]}}